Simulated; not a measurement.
{"formula": "LaTe", "space_group": "P6_3/mmc", "property": "electric field gradients and quadrupole couplings", "method": {"name": "r²SCAN+rVV10", "program": "dft", "known_error": "In our tests on 74 crystals, 83 quadrupole couplings of various elements lay typically 10% from the measured ones, and within 25% four times in five, though small ones can be far off."}, "notes": ["The gradients are for atoms at rest. Vzz is the tensor's principal value of largest size. A coupling is the size of eQVzz/h, for the isotope's tabulated quadrupole moment Q (Stone, IAEA, INDC(NDS)-0833, 2021).", "Spin–orbit coupling is left out, which can move the gradients at and beside Te. In our tests it moved some heavy elements' by next to nothing, and Bi's in Bi₂Se₃ by over half."], "caution": "Some of these results are doubtful; see the notes after them.", "structure": {"cell": {"a": 4.458, "c": 8.017}, "sites": [["La", "2a", 0, 0, 0], ["Te", "2c", "1/3", "2/3", 0.25]], "relaxed_in": "r²SCAN+rVV10", "starting_structure": "a calculated one from the Alexandria database"}, "values": {"sites": {"La": {"Vzz_1e21_V_per_m2": -7.75, "asymmetry": 0.0, "Vzz_axis": "along c", "isotope": "139La", "quadrupole_coupling_size_MHz": 38.6, "highest_NQR_line_MHz": 8.27}, "Te": {"Vzz_1e21_V_per_m2": 4.55, "asymmetry": 0.0}}}, "ground_state": {"method": "r²SCAN+rVV10", "program": "dft", "energy_above_hull_meV_per_atom": 85, "magnetic_order": "none"}, "notes_on_the_results": {"notes": ["At Te, a coarser mesh of k-points may change the gradient by up to a quarter, or by 0.04 × 10²¹ V/m² where it is small.", "The remaining notes are on the crystal's structure and ground state.", "The crystal lies 85 meV per atom above another structure of this formula, a measured one (COD 4344351) in space group Fm-3m."]}, "run_times": {"this_property": ["r²SCAN+rVV10 single point with electric field gradients (4 atoms, 8,750 k-points): 13 s on 16 vCPUs (Intel Xeon).", "r²SCAN+rVV10 single point with electric field gradients (4 atoms, 3,240 k-points): 13 s on 4 vCPUs (AMD EPYC).", "Together these used 4.3 vCPU-minutes."]}}